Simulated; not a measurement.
{"material": "amorphous SiO₂/largely crystalline HfO₂ with an oxide layer of 75% Lu and 25% Zr", "family": "dipole layers between amorphous silica and largely crystalline hafnia", "design": {"dopant": "Lu", "codopant": "Zr", "share": 25}, "added_cations_1e14_per_cm2": {"Lu": 5.44, "Zr": 1.81}, "method": "Learned potentials made this structure. NEP89 quenched the two films, and PET-MAD relaxed them, and then, with every mass set to 25 u, melted the middle of the stack at 5000 K, held it at 3200 K for 4.5 ps, cooled it to 1400 K in 9 ps and then to 100 K, and relaxed it. r²SCAN at 500 eV (PAW, Γ point, dipole correction) then relaxed it for up to 12 steps, towards 0.12 eV/Å. Atoms tagged 0 stayed where the potentials put them, and those tagged 2 moved as one body. The undoped stacks' and crystalline oxides' values were calculated beforehand in the DFT code, with the same PAW files. A threshold shift is the vacuum step of a blank, which is the same stack with a layer of HfO₂, less this stack's.", "check_against_measurements": "This method missed its check: for six elements, differences between mean shifts were 0.32 V off, where 0.25 was allowed and predicting no change gives 0.44. That supports a large change's direction, and not its size. The other quantities are unchecked. No measured shift was compared for Lu. No measured shift was compared for Zr.", "limits": "There is no silicon channel, gate metal or fixed charge, and the layer was put at the interface by hand. The potentials have no explicit long-range electrostatics. PET-MAD's energies favour large dipoles more than r²SCAN's do, so it probably exaggerates differences between layers. The slab's free faces can set its gap. The melt's height is fixed by an assumed volume for each oxide, which the added thickness mostly repeats.", "note": "This is one small glass. Its step scatters from glass to glass by 0.6 to 1.2 V, depending on the layer, so only the mean of many is a prediction. A state's shares are as the DFT code divides it among the atoms, and another division would give other shares.", "zero_of_the_shifts": "The blank only adds HfO₂ to HfO₂, which should shift nothing, yet its vacuum step lies 0.26 ± 0.05 V from that of the stack with no layer, for an unknown cause. So the zero of these shifts is unsure by about that much, and those from the blank were mostly more negative than the measured ones. This layer's mean shift is negative from the blank and positive from the stack with no layer, so the calculation doesn't show which way it moves a threshold.", "threshold_shift_of_all_cells_V": {"mean": -0.255, "standard_error": 0.071, "cells": 127, "mean_from_the_stack_with_no_layer": 0.009}, "r2SCAN": {"vacuum_step_hafnia_less_silica_eV": -1.538, "slab_gap_eV": 3.929, "highest_filled_state_shares": {"O": 0.89, "Si": 0.02, "Hf": 0.0, "Lu": 0.09, "Zr": 0.0}, "lowest_empty_state_shares": {"O": 0.43, "Si": 0.01, "Hf": 0.16, "Lu": 0.14, "Zr": 0.25}, "threshold_shift_V": -0.357, "largest_force_left_eV_per_angstrom": 0.108, "dopants": {"Lu": {"effective_coordination_number": 5.14, "oxygen_bond_angstrom": 2.212, "share_of_its_oxygens_on_Si": 0.67, "share_of_its_oxygens_on_Hf": 0.33}, "Zr": {"effective_coordination_number": 5.55, "oxygen_bond_angstrom": 2.1, "share_of_its_oxygens_on_Si": 0.08, "share_of_its_oxygens_on_Hf": 0.75}}, "Si_O_Si_bridges": 40, "oxygens_on_one_Si": 16, "O_O_bonds": 0}, "structure_from_the_learned_potentials": {"cell_angstrom": [10.5, 10.5, 29.0], "elements": "O O O O Si Si O Si Si Si Si O O Si O O O O Si O O O Si O O O Si Si O Si Si Si Si O O O O Si O O O Si O Si O O O O Si O O O O O O Si Si O Si O O O O O Si O O O O Si O O Hf O O O O O O O O O O O O O O Hf O Hf O Hf O O Hf O O O O O Hf Hf O Hf O O O O O Hf O Hf Hf Hf O Hf O Hf O Hf O O O O O O Hf Hf Hf O Hf O O O Hf Hf Hf O O O O Hf Hf O O O O O O O O Lu Lu O Zr O Lu Lu O Lu Zr O O O Lu", "tags": "111001101011111101001001001001000101011101111011100000110100111010100101112111121122211222112212121121212222222112221212121211122212112121121112111111111111111111111", "positions_angstrom": [[1.275, 2.368, 8.698], [9.651, 6.021, 14.139], [2.612, 0.52, 14.218], [1.158, 9.436, 7.157], [10.282, 9.322, 7.963], [5.988, 5.155, 12.154], [4.646, 9.234, 14.582], [3.871, 9.848, 6.471], [1.641, 1.809, 10.21], [7.702, 5.45, 6.423], [3.962, 0.173, 9.341], [3.402, 7.137, 10.362], [1.747, 3.367, 10.767], [0.703, 6.192, 13.684], [6.171, 7.676, 18.135], [8.57, 2.711, 12.461], [6.388, 6.367, 6.224], [1.634, 8.923, 11.332], [8.786, 3.986, 8.816], [4.925, 8.612, 6.301], [10.252, 4.532, 9.234], [4.45, 1.598, 8.793], [5.206, 7.167, 6.984], [0.513, 1.03, 11.095], [5.641, 7.363, 8.549], [8.546, 9.056, 5.383], [2.461, 7.562, 11.693], [4.771, 2.083, 7.28], [7.656, 3.997, 5.688], [1.251, 3.941, 9.272], [1.164, 9.407, 5.545], [3.706, 4.853, 7.88], [9.131, 0.048, 5.786], [4.692, 5.053, 9.153], [3.899, 6.18, 6.944], [7.988, 3.378, 10.023], [9.299, 10.493, 7.416], [7.426, 2.67, 11.349], [4.701, 0.577, 12.59], [4.571, 5.155, 12.98], [9.624, 7.906, 7.503], [0.288, 9.804, 11.104], [1.943, 2.074, 16.352], [1.745, 0.533, 15.61], [5.068, 9.953, 10.239], [0.422, 7.996, 5.137], [2.745, 0.66, 10.27], [5.806, 6.381, 11.061], [4.839, 6.57, 9.774], [3.931, 3.467, 7.048], [6.352, 2.299, 7.147], [4.395, 0.877, 6.236], [0.125, 0.099, 5.08], [2.744, 9.601, 5.287], [9.796, 9.876, 12.346], [4.271, 0.245, 14.125], [9.46, 7.758, 5.867], [3.469, 7.753, 12.925], [7.792, 2.586, 6.494], [8.871, 6.288, 5.647], [6.182, 3.641, 11.708], [6.578, 9.26, 12.279], [1.31, 4.723, 14.13], [8.246, 1.367, 5.504], [5.859, 10.486, 11.595], [8.867, 2.793, 7.705], [3.455, 0.631, 18.352], [2.251, 5.004, 8.578], [7.91, 5.144, 8.028], [4.85, 5.054, 14.592], [3.472, 9.816, 8.059], [10.361, 9.455, 9.568], [1.894, 4.233, 15.904], [0.866, 0.555, 18.295], [1.553, 9.407, 23.917], [3.269, 5.882, 20.146], [0.606, 9.344, 20.066], [0.178, 0.407, 15.193], [8.074, 5.708, 16.378], [6.795, 5.908, 23.92], [2.66, 6.029, 16.441], [7.918, 9.759, 16.428], [1.867, 7.656, 22.101], [9.61, 9.412, 23.868], [9.607, 5.916, 23.875], [4.92, 6.577, 15.099], [8.575, 2.36, 20.347], [5.648, 0.659, 23.489], [4.397, 4.166, 21.907], [8.239, 5.912, 22.398], [5.759, 2.446, 20.107], [7.303, 9.354, 18.348], [4.397, 0.659, 21.902], [7.123, 4.161, 22.104], [2.092, 6.074, 18.381], [7.122, 0.66, 22.104], [8.739, 7.582, 18.135], [4.353, 5.919, 23.866], [5.787, 5.828, 19.854], [6.222, 0.64, 18.355], [5.651, 4.16, 23.492], [4.8, 0.574, 19.857], [7.121, 7.661, 22.107], [4.575, 4.155, 19.748], [1.87, 0.659, 22.1], [9.65, 0.66, 21.914], [9.609, 2.41, 23.869], [6.796, 9.411, 23.92], [1.868, 4.163, 22.095], [2.985, 9.408, 22.384], [4.354, 9.411, 23.857], [2.143, 2.16, 18.549], [2.087, 9.403, 18.566], [0.405, 0.658, 23.495], [9.649, 4.163, 21.915], [5.647, 7.66, 23.493], [0.562, 5.858, 19.822], [0.405, 4.159, 23.496], [8.514, 6.002, 20.214], [0.403, 7.657, 23.499], [0.816, 7.734, 18.056], [1.552, 5.905, 23.918], [8.569, 9.446, 20.068], [1.552, 2.412, 23.912], [9.274, 2.487, 14.869], [3.248, 2.408, 20.253], [7.277, 2.436, 18.719], [2.988, 5.91, 22.387], [8.237, 9.41, 22.396], [4.355, 2.411, 23.856], [9.838, 4.241, 19.874], [6.796, 2.41, 23.916], [8.808, 0.949, 18.275], [3.305, 9.409, 20.256], [8.24, 2.41, 22.395], [9.947, 7.654, 19.77], [2.986, 2.412, 22.382], [0.484, 5.038, 17.187], [8.483, 4.112, 18.47], [9.65, 7.657, 21.914], [3.385, 7.752, 18.262], [4.771, 7.625, 19.757], [10.002, 0.639, 19.844], [4.397, 7.659, 21.904], [0.54, 2.604, 19.706], [5.856, 9.325, 20.015], [2.964, 4.026, 18.188], [3.804, 4.024, 15.3], [6.168, 4.144, 14.891], [2.243, 9.702, 16.429], [4.974, 1.203, 15.153], [5.625, 7.747, 13.294], [3.115, 7.869, 15.352], [7.072, 5.828, 13.121], [8.846, 0.997, 16.241], [1.101, 7.38, 14.745], [5.349, 2.786, 16.264], [8.244, 4.43, 14.55], [7.381, 2.323, 16.641], [9.921, 6.807, 16.319], [7.323, 5.896, 18.288], [5.857, 4.002, 18.095], [1.271, 6.511, 12.177], [6.854, 1.185, 11.113], [10.039, 1.347, 13.152]]}, "structure_after_r2SCAN": {"cell_angstrom": [10.5, 10.5, 29.0], "elements": "O O O O Si Si O Si Si Si Si O O Si O O O O Si O O O Si O O O Si Si O Si Si Si Si O O O O Si O O O Si O Si O O O O Si O O O O O O Si Si O Si O O O O O Si O O O O Si O O Hf O O O O O O O O O O O O O O Hf O Hf O Hf O O Hf O O O O O Hf Hf O Hf O O O O O Hf O Hf Hf Hf O Hf O Hf O Hf O O O O O O Hf Hf Hf O Hf O O O Hf Hf Hf O O O O Hf Hf O O O O O O O O Lu Lu O Zr O Lu Lu O Lu Zr O O O Lu", "tags": "111001101011111101001001001001000101011101111011100000110100111010100101112111121122211222112212121121212222222112221212121211122212112121121112111111111111111111111", "positions_angstrom": [[1.299, 2.345, 8.686], [9.951, 5.942, 14.173], [3.031, 0.494, 14.281], [1.158, 9.436, 7.157], [10.282, 9.322, 7.963], [6.148, 5.006, 12.117], [5.004, 9.155, 14.532], [3.871, 9.848, 6.471], [1.669, 1.793, 10.201], [7.702, 5.45, 6.423], [3.984, 0.166, 9.334], [3.51, 7.111, 10.368], [1.737, 3.354, 10.758], [0.994, 6.144, 13.726], [6.589, 7.63, 18.194], [8.575, 2.535, 12.534], [6.388, 6.367, 6.224], [1.762, 8.886, 11.319], [8.786, 3.986, 8.816], [4.925, 8.612, 6.301], [10.272, 4.535, 9.172], [4.45, 1.598, 8.793], [5.206, 7.167, 6.984], [0.559, 0.979, 11.084], [5.641, 7.363, 8.549], [8.546, 9.056, 5.383], [2.618, 7.546, 11.706], [4.771, 2.083, 7.28], [7.656, 3.997, 5.688], [1.254, 3.925, 9.253], [1.164, 9.407, 5.545], [3.706, 4.853, 7.88], [9.131, 0.048, 5.786], [4.726, 5.019, 9.129], [3.899, 6.18, 6.944], [8.15, 3.364, 10.106], [9.299, 10.493, 7.416], [7.508, 2.548, 11.335], [4.982, 0.501, 12.544], [4.809, 5.05, 13.056], [9.624, 7.906, 7.503], [0.389, 9.732, 11.1], [2.315, 2.008, 16.408], [2.121, 0.495, 15.632], [5.119, 9.916, 10.167], [0.422, 7.996, 5.137], [2.795, 0.669, 10.298], [5.894, 6.255, 11.048], [4.916, 6.516, 9.773], [3.931, 3.467, 7.048], [6.352, 2.299, 7.147], [4.395, 0.877, 6.236], [0.125, 0.099, 5.08], [2.744, 9.601, 5.287], [9.938, 9.77, 12.377], [4.664, 0.186, 14.107], [9.46, 7.758, 5.867], [3.656, 7.718, 12.923], [7.792, 2.586, 6.494], [8.871, 6.288, 5.647], [6.221, 3.488, 11.636], [6.747, 9.104, 12.063], [1.681, 4.717, 14.192], [8.246, 1.367, 5.504], [6.026, 10.376, 11.46], [8.867, 2.793, 7.705], [3.895, 0.588, 18.388], [2.251, 5.004, 8.578], [7.91, 5.144, 8.028], [5.167, 4.974, 14.655], [3.472, 9.816, 8.059], [10.419, 9.421, 9.572], [2.24, 4.179, 15.958], [1.303, 0.505, 18.371], [2.022, 9.352, 23.98], [3.715, 5.832, 20.205], [1.05, 9.285, 20.124], [0.559, 0.379, 15.193], [8.446, 5.636, 16.431], [7.264, 5.853, 23.983], [2.988, 5.993, 16.471], [8.402, 9.724, 16.519], [2.336, 7.601, 22.164], [10.08, 9.356, 23.931], [10.076, 5.86, 23.938], [5.234, 6.52, 15.087], [9.016, 2.307, 20.412], [6.117, 0.604, 23.552], [4.867, 4.111, 21.97], [8.709, 5.857, 22.461], [6.204, 2.392, 20.19], [7.732, 9.292, 18.412], [4.866, 0.604, 21.965], [7.592, 4.106, 22.167], [2.517, 6.022, 18.435], [7.591, 0.605, 22.167], [9.15, 7.501, 18.204], [4.822, 5.864, 23.928], [6.221, 5.764, 19.892], [6.657, 0.584, 18.422], [6.121, 4.105, 23.555], [5.233, 0.522, 19.91], [7.591, 7.605, 22.17], [5.001, 4.094, 19.8], [2.34, 0.604, 22.163], [10.119, 0.605, 21.977], [10.078, 2.355, 23.932], [7.265, 9.355, 23.983], [2.337, 4.107, 22.158], [3.454, 9.353, 22.447], [4.824, 9.356, 23.92], [2.573, 2.109, 18.609], [2.513, 9.345, 18.615], [0.874, 0.603, 23.558], [10.118, 4.107, 21.978], [6.116, 7.604, 23.556], [1.001, 5.804, 19.879], [0.875, 4.104, 23.559], [8.962, 5.947, 20.291], [0.872, 7.602, 23.562], [1.228, 7.683, 18.113], [2.021, 5.85, 23.981], [9.014, 9.396, 20.116], [2.021, 2.357, 23.974], [9.654, 2.479, 14.881], [3.69, 2.338, 20.308], [7.7, 2.389, 18.788], [3.457, 5.855, 22.45], [8.707, 9.355, 22.459], [4.824, 2.356, 23.919], [10.272, 4.191, 19.932], [7.265, 2.355, 23.979], [9.257, 0.944, 18.337], [3.75, 9.364, 20.308], [8.709, 2.355, 22.458], [10.386, 7.599, 19.83], [3.456, 2.356, 22.445], [0.857, 4.964, 17.268], [8.892, 4.065, 18.548], [10.119, 7.602, 21.977], [3.803, 7.692, 18.318], [5.203, 7.571, 19.807], [10.439, 0.596, 19.902], [4.866, 7.603, 21.967], [0.977, 2.56, 19.764], [6.296, 9.27, 20.08], [3.359, 3.981, 18.244], [4.153, 3.948, 15.413], [6.491, 4.085, 14.964], [2.608, 9.661, 16.463], [5.483, 1.128, 15.074], [5.848, 7.63, 13.188], [3.43, 7.823, 15.341], [7.33, 5.631, 13.003], [9.271, 0.981, 16.312], [1.393, 7.337, 14.78], [5.725, 2.659, 16.327], [8.541, 4.362, 14.538], [7.781, 2.259, 16.692], [10.297, 6.736, 16.383], [7.737, 5.835, 18.34], [6.25, 3.906, 18.153], [1.464, 6.468, 12.195], [7.026, 1.063, 10.951], [10.156, 1.251, 13.153]]}, "run_times": ["melt and quench of 2 cells with the learned potential PET-MAD, 64 runs (165 atoms): 2,137 to 4,841 s each on 4 vCPUs (AMD EPYC, Intel Xeon).", "r²SCAN relaxation, 127 runs (165 atoms): 140 to 736 s each on 16 vCPUs (AMD EPYC, Intel Xeon).", "HSE06 single point, 4 runs (165 atoms): 404 to 910 s each on 16 vCPUs (AMD EPYC, Intel Xeon)."]}